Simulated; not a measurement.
{"formula": "La2CuTi3O10", "space_group": "I-4m2", "property": "phonon spectrum", "method": {"name": "harmonic phonons by finite displacements in r²SCAN", "program": "Our DFT code for the forces and phonopy 4.13 for the interpolation, with our own scripts for the force constants and sums", "known_error": "In our tests of r²SCAN, 11 of 136 crystals with a measured structure had an imaginary mode, and in 7 crystals whose lowest mode was at 20i to 73i cm⁻¹, VASP's lay within 9 cm⁻¹ of it."}, "notes": ["The force constants are from frozen waves at 5 distinct wavevectors, on a superlattice that is at least 7 Å across.", "Its magnetic state has less symmetry than its space group, as has any distortion that comes with it, which can split modes, and where it makes two kinds of one named point, the softer is listed.", "The LO–TO splitting is from Born charges and ε∞ found by perturbation theory in our DFT code with PBEsol+U, on the crystal as relaxed in PBEsol+U, with a U of 7 eV on Cu, so the longitudinal modes and the highest frequency are less sure than the rest.", "The optical frequencies at Γ are without the shift of the longitudinal modes.", "The zone's boundary is listed only where a wave doubles the cell.", "The dispersion's lines are in the reciprocal axes of the conventional cell, and run from Γ up to the wave that doubles the primitive cell. A point with * is interpolated, which is least sure for the lowest branches, and can make a real mode imaginary. At ζ = 0 the longitudinal modes have their shift for that direction. On a superlattice under 10 Å across, a low mode with * can be off by half or more, as one was in our test of HfVGe. The moments make some equivalent directions unlike. Each line is only one of those, and its indices don't say which.", "A negative frequency is an imaginary one.", "Wavevectors q are in the reciprocal axes of the conventional cell.", "The remaining notes are on the crystal's structure and ground state.", "r²SCAN can choose the wrong magnetic order, or give one to a crystal that really has none."], "caution": "Some of these results are doubtful; see the notes after them.", "values": {"has_imaginary_modes": true, "most_imaginary_frequency_cm-1": -196, "most_imaginary_at": "q = (1/2, 1/2, 0)", "highest_frequency_cm-1": 886, "optical_frequencies_at_gamma_cm-1": [63, 63, 76, 76, 95, 95, 107, 114, 146, 146, 167, 167, 177, 188, 188, 214, 217, 218, 219, 219, 245, 245, 275, 275, 290, 290, 291, 307, 307, 310, 369, 444, 444, 470, 501, 539, 539, 548, 548, 572, 610, 610, 660, 778, 792], "highest_longitudinal_frequency_at_gamma_cm-1": 813, "frequencies_at_zone_boundary_cm-1": {"q = (1/2, 1/2, 0)": [-196, -121, -116, 94, 107, 108, 108, 111, 125, 126, 167, 167, 168, 171, 182, 201, 212, 254, 264, 292, 302, 304, 320, 358, 370, 392, 405, 413, 420, 420, 437, 444, 444, 470, 476, 485, 485, 494, 498, 503, 519, 519, 611, 647, 647, 793, 795, 886], "q = (1/2, 0, 1/2)": [-79, 84, 88, 93, 93, 103, 108, 118, 136, 147, 162, 164, 178, 181, 190, 210, 240, 240, 247, 266, 275, 292, 302, 307, 315, 322, 328, 358, 360, 368, 387, 389, 434, 437, 460, 478, 502, 511, 516, 521, 544, 554, 590, 639, 654, 751, 763, 831], "q = (0, 0, 1)": [33, 33, 51, 53, 53, 79, 79, 85, 94, 94, 146, 146, 160, 168, 168, 187, 187, 199, 211, 213, 218, 218, 230, 245, 245, 274, 274, 290, 290, 303, 307, 308, 308, 443, 443, 463, 501, 503, 539, 539, 548, 548, 610, 610, 660, 695, 792, 813]}, "dispersion_cm-1": {"(ζ, 0, 0)": {"ζ = 0": [0, 0, 0, 63, 64, 76, 92, 95, 107, 114, 126, 147, 147, 167, 169, 177, 188, 193, 214, 217, 218, 219, 244, 245, 268, 275, 288, 290, 291, 307, 307, 310, 369, 417, 444, 470, 491, 501, 539, 545, 548, 570, 572, 610, 660, 749, 778, 792], "ζ = 1/2*": [-79, 84, 88, 92, 93, 104, 107, 118, 137, 147, 162, 164, 175, 181, 194, 207, 240, 240, 247, 266, 275, 292, 302, 307, 314, 321, 328, 358, 360, 368, 386, 389, 434, 437, 460, 478, 502, 511, 516, 522, 544, 554, 590, 639, 654, 751, 763, 831], "ζ = 1": [33, 33, 51, 53, 53, 79, 79, 85, 94, 94, 146, 146, 160, 168, 168, 187, 187, 199, 211, 213, 218, 218, 230, 245, 245, 274, 274, 290, 290, 303, 307, 308, 308, 443, 443, 463, 501, 503, 539, 539, 548, 548, 610, 610, 660, 695, 792, 813]}, "(ζ, ζ, 0)": {"ζ = 0": [0, 0, 0, 63, 64, 76, 92, 95, 107, 114, 126, 147, 147, 167, 169, 177, 188, 193, 214, 217, 218, 219, 244, 245, 268, 275, 288, 290, 291, 307, 307, 310, 369, 417, 444, 470, 491, 501, 539, 545, 548, 570, 572, 610, 660, 749, 778, 792], "ζ = 1/4*": [54, 58, 62, 93, 96, 103, 105, 111, 117, 118, 139, 158, 184, 200, 213, 231, 238, 248, 255, 269, 279, 286, 301, 310, 315, 317, 333, 341, 343, 370, 371, 397, 409, 441, 442, 475, 488, 508, 510, 517, 532, 545, 608, 614, 689, 759, 767, 824], "ζ = 1/2": [-196, -121, -116, 94, 107, 108, 108, 111, 125, 126, 167, 167, 168, 171, 182, 201, 212, 254, 264, 292, 302, 304, 320, 358, 370, 392, 405, 413, 420, 420, 437, 444, 444, 470, 476, 485, 485, 494, 498, 503, 519, 519, 611, 647, 647, 793, 795, 886]}, "(0, 0, ζ)": {"ζ = 0": [0, 0, 0, 63, 63, 76, 76, 95, 95, 114, 146, 147, 147, 167, 167, 188, 188, 199, 214, 218, 219, 219, 226, 245, 245, 275, 275, 290, 290, 298, 307, 307, 310, 444, 444, 462, 495, 501, 539, 539, 548, 548, 610, 610, 660, 683, 792, 813], "ζ = 1/2*": [21, 21, 32, 59, 59, 78, 78, 95, 95, 100, 146, 146, 154, 168, 168, 187, 187, 199, 213, 215, 219, 219, 228, 245, 245, 274, 274, 290, 290, 300, 308, 308, 309, 443, 443, 462, 498, 502, 539, 539, 548, 548, 610, 610, 660, 690, 792, 813], "ζ = 1": [33, 33, 51, 53, 53, 79, 79, 85, 94, 94, 146, 146, 160, 168, 168, 187, 187, 199, 211, 213, 218, 218, 230, 245, 245, 274, 274, 290, 290, 303, 307, 308, 308, 443, 443, 463, 501, 503, 539, 539, 548, 548, 610, 610, 660, 695, 792, 813]}}, "density_of_states": {"bin_width_cm-1": 50, "percent_of_modes": [2, 7, 11, 9, 9, 10, 8, 8, 7, 6, 9, 2, 3, 2, 0, 4, 1, 0], "percent_imaginary": 2.0}, "mean_frequency_cm-1": null, "zero_point_energy_meV_per_atom": null, "vibrational_entropy_J_per_K_mol_atoms": null, "isochoric_heat_capacity_J_per_K_mol_atoms": null}, "structure": {"cell": {"a": 3.831, "c": 26.096}, "sites": [["La", "4e", 0, 0, 0.4173], ["Cu", "2c", 0, 0.5, 0.25], ["Ti", "2a", 0, 0, 0], ["Ti", "4e", 0, 0, 0.1621], ["O", "4e", 0, 0, 0.0741], ["O", "4e", 0, 0, 0.2307], ["O", "4f", 0, 0.5, 0.0007], ["O", "4f", 0, 0.5, 0.1474], ["O", "4f", 0, 0.5, 0.6443]], "relaxed_in": "r²SCAN", "starting_structure": "a calculated one from the Materials Project"}, "ground_state": {"method": "r²SCAN", "program": "our DFT code", "energy_above_hull_meV_per_atom": 60, "magnetic_order": "antiferromagnetic"}, "notes_on_the_results": {"notes": ["There are imaginary modes at 3 of the 5 wavevectors that were calculated. The lowest calculated mode is 196i cm⁻¹ at q = (1/2, 1/2, 0). It has 100% of its kinetic energy on O, and moves the atoms mostly perpendicular to c. O moves furthest. So the crystal would distort at 0 K, unless zero-point motion prevents it. Heat can make such a structure stable, which harmonic phonons can't show.", "The sums over the modes don't count as values, since they need every mode to be real. With every imaginary mode, which is 2.0% of all, taken as a real one of the same size, the sums over the zone give a mean frequency of 336 cm⁻¹, a zero-point energy of 62.6 meV per atom, and at 298 K an entropy of 21.4 and a heat capacity of 19.5 J/(K·mol of atoms).", "The forces are those of its calculated antiferromagnetic order at 0 K.", "The remaining notes are on the crystal's structure and ground state.", "Without a U, the gap in r²SCAN of a compound with moments on an open d shell can be several times too narrow."]}, "run_times": {"this_property": ["Our DFT code, r²SCAN single point, 123 runs (spin-polarised): from 32 s (32 atoms, 60 k-points) to 3.2 min (64 atoms, 30 k-points) on 16 vCPUs, summing to 3.1 h.", "Our DFT code, PBEsol+U single point, 2 runs (32 atoms, 36 k-points, spin-polarised): 43 to 54 s each on 4 vCPUs.", "Our DFT code, PBEsol+U single point (32 atoms, 100 k-points, spin-polarised): 36 s on 16 vCPUs (AMD EPYC).", "Our DFT code, PBEsol+U search for the lowest filling of the orbitals (32 atoms, 9 k-points, spin-polarised, light settings): 61 s on 4 vCPUs (AMD EPYC).", "Our DFT code, PBEsol+U relaxation (32 atoms, 36 k-points, spin-polarised, 7 steps): 46 s on 16 vCPUs (AMD EPYC).", "Our DFT code, PBEsol+U single point with band energies, 3 runs (32 atoms, 100 k-points, spin-polarised): from 42 s (bands at 16 k-points) to 69 s (bands at 45 k-points) on 16 vCPUs, summing to 2.7 min.", "Our DFT code, PBEsol+U DFPT permittivity and Born charges with their ground state (32 atoms, 48 k-points, further k-points of its own for the field's response, spin-polarised): 3.7 min on 16 vCPUs (AMD EPYC).", "phonopy, phonon spectrum and thermal properties from given force constants (16 atoms): 13 s on 4 vCPUs (Intel Xeon).", "phonopy, phonon density of states from given force constants (16 atoms): 6 s on 4 vCPUs (Intel Xeon).", "phonopy, phonon dispersion from given force constants (16 atoms): 2 s on 4 vCPUs (Intel Xeon).", "Together these used 52 vCPU-hours."]}}